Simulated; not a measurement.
{"fragment": "chd", "formula": "C6H8", "abbreviations": {"chd": "1,3-cyclohexadiene, C6H8"}, "face": "tetragonal MoSi₂(112)", "about": "Part of a network of reactions for the thermal atomic layer deposition of MoSi2 on itself. The slab was cut from the crystal at rev-vdW-DF2's lattice (a = 3.215, c = 7.867 Å), and is 8.3 Å thick, with its lowest 57% of atoms held and Si outermost. In rev-vdW-DF2 it had the lowest surface energy of 19 endings of 9 low-index faces that aren't polar, each in its smallest cell, at chemical potentials midway between those of the film's equilibria with its two neighbouring solids. In rev-vdW-DF2's tests of this slab with Cl, CO and an adatom, a finer k-mesh than the energies' moved an energy of adsorption by up to 0.02 eV (1.8%), a wider cell (where the site was the same) by 0.03 eV (2.3%), and more held layers by 0.09 eV (7.4%), where the percentages are of those energies' mean size. Its outer atoms shift off their symmetric places, in patterns that lie within 0.02 eV a cell of one another. The film is taken to be this form of the crystal, though it may grow in another, or be amorphous.", "method": "Plane-wave PAW DFT. rev-vdW-DF2 made the structures and vibrations, from starts that learned potentials proposed, and r²SCAN+rVV10, optB88-vdW and RPBE are single points on those structures. optB88-vdW is close kin to rev-vdW-DF2, so their agreement shows little, and RPBE has no dispersion, so it binds large fragments too weakly. A star marks what is adsorbed. Each fragment is alone in its cell on a clean face, where a film that grows is crowded and rough. Energies are electronic, with no zero-point energy unless they say so. The slab is Mo24Si60, with its lowest 48 atoms held, in a cell of 1.24 nm² by 25 Å, with a dipole correction. Its k-mesh is 2×2 shifted for structures and 3×3 for energies, which are extrapolated from a Gaussian smearing of 0.2 eV. Each energy had a search for lower electronic states. rev-vdW-DF2's also tested for a magnet, and the other methods have spin only where it found one. Free molecules and solids were relaxed in rev-vdW-DF2 too, in cells and meshes of their own, and each method has one cutoff for them and the slab. Atoms count as bonded within 1.22 times the sum of their covalent radii plus 0.1 Å, and hollows of different stacking aren't told apart. Wavenumbers are with the slab held still, so by the reduced mass the stretch of a bond to one of its atoms is too low, by up to about half where that atom is much the lighter.", "search": "The learned potential PET-MAD relaxed 112 starts, which were made by docking it at random sites. It then tried 96 changes to the lowest. Another learned potential relaxed 144 more starts. DFT relaxed 4 of the proposed structures.", "known_errors": ["Against 9 binding energies of H, O and small molecules on Ru, Rh and Ir, derived from measurements, the mean absolute error was 0.33 eV (29% of the mean size) in rev-vdW-DF2, 0.49 (43%) in r²SCAN+rVV10, 0.33 (29%) in optB88-vdW and 0.29 (25%) in RPBE. In rev-vdW-DF2, all of them were too strong. RPBE's error is mostly that of NH₃ and two alkanes, which it binds too weakly or not at all. In rev-vdW-DF2, 7 differences between them of over 0.2 eV (0.61 on average) were 25% off, and 100% had the right sign. So rev-vdW-DF2 missed our pass mark (0.2 eV and 25%, with differences under 50% off and 85% right in sign). Trends between faces are barely tested. No measured case had a halogen, a precursor or a large ligand, or was on Mo or a compound.", "A random 75 early fragments were searched again, about three times as hard and from another seed. In rev-vdW-DF2 that found a state over 0.1 eV lower (3% of a mean formation energy) in 6 of them, by at most 0.8 eV. The larger ones among them had had about 50 to 65 starts on PET-MAD, where later ones have 112."], "first_starts_that_became_something_else_on_PET-MAD": {"[CH]1[CH][CH]2[CH2][CH2][CH]12*": 1, "cyclo[CCHCH2CH2CHCH]* + H*": 1}, "adsorption_energy_eV": {"reaction": "chd(g) → chd*", "rev-vdW-DF2": -2.0, "r²SCAN+rVV10": -2.14, "optB88-vdW": -2.01, "RPBE": -0.87, "range": "1.27 eV, 72% of their mean size (0.14 eV without RPBE)", "signs": "agree"}, "formation_energy_eV": {"reaction": "6 CH4(g) → chd* + 8 H2(g)", "rev-vdW-DF2": 4.55, "r²SCAN+rVV10": 5.26, "optB88-vdW": 4.49, "RPBE": 6.39, "range": "1.90 eV, 37% of their mean size (0.77 eV without RPBE)", "signs": "agree"}, "desorption": {"about": "Whole, by detailed balance with an ideal gas, assuming that every collision sticks with no barrier, on 15 sites a nm². It may react sooner. The adsorbate's atoms vibrate harmonically on a rigid slab, with imaginary modes and those under 50 cm⁻¹ raised to that, which understates the entropy of what is loosely bound.", "°C": [200, 300, 400], "rev-vdW-DF2_zero_point_change_on_adsorbing_eV": 0.05, "free_energy_of_adsorption_at_10_Pa_eV": {"rev-vdW-DF2": [-0.57, -0.28, 0.01], "r²SCAN+rVV10": [-0.71, -0.42, -0.13], "optB88-vdW": [-0.58, -0.29, 0.0], "RPBE": [0.57, 0.86, 1.14]}, "log10_rate_constant_per_s": {"rev-vdW-DF2": [-2.1, 1.5, 3.9], "r²SCAN+rVV10": [-3.6, 0.2, 2.9], "optB88-vdW": [-2.2, 1.4, 3.9], "RPBE": [10.0, 11.4, 12.4], "range": [13.6, 11.2, 9.5], "range_without_RPBE": [1.5, 1.3, 1.0]}}, "in_rev-vdW-DF2": {"bonded": "C to 1 Si (×2)", "bonds_to_the_slab_Å": {"C5–Si(s)": [2.01], "C13–Si(s)": [1.98]}, "own_bonds_Å": {"C1–C3": 1.36, "C3–C5": 1.48, "C5–C7": 1.55, "C7–C10": 1.54, "C1–C13": 1.49, "C10–C13": 1.54}, "bader_charge_e": -1.06, "bader_charges_e": {"C1": -0.07, "C3": -0.06, "C5": -0.51, "C7": 0.03, "C10": 0.05, "C13": -0.54}, "work_function_eV": {"clean": 4.58, "with_it": 4.2}, "largest_move_of_a_slab_atom_Å": 0.5, "wavenumbers_cm-1": "94 110 139 196 232 240 351 423 510 533 580 718 757 798 859 895 923 939 988 1002 1055 1069 1078 1135 1199 1205 1269 1280 1303 1318 1372 1418 1433 1558 2870 2912 2933 2941 2953 2964 3057 3077", "poses_and_their_eV_above_it_on_the_structures_mesh": [["C to 1 Si (×2)", 0.0], ["C to 1 Si (×2)", 0.12], ["C to 1 Si (×2)", 0.19], ["C to 1 Si (×2)", 0.56]], "structure_Å": "C1 0.00 0.00 2.26; H2 -1.02 -0.38 2.33; C3 1.04 -0.88 2.28; H4 0.82 -1.95 2.38; C5 2.45 -0.49 2.09; H6 3.12 -1.14 2.67; C7 2.74 1.01 2.34; H8 3.55 1.11 3.08; H9 3.15 1.47 1.42; C10 1.54 1.86 2.80; H11 1.77 2.92 2.62; H12 1.39 1.73 3.88; C13 0.21 1.46 2.12; H14 -0.62 2.02 2.57; Si(s) 2.89 -0.90 0.17; Si(s) 0.10 1.90 0.19"}, "run_times": ["a search for a fragment's poses with the learned potential PET-MAD (98 atoms): 780 s on 16 vCPUs (AMD EPYC).", "relaxations with a learned potential, and not DFT (98 atoms): 29 s on one shared H100.", "rev-vdW-DF2 relaxation of a slab, 5 runs (84 to 98 atoms): 23 to 274 s each on 16 vCPUs (AMD EPYC).", "rev-vdW-DF2 single point on a slab, with a search for lower electronic states, 3 runs (84 to 98 atoms): 16 to 265 s each on 16 vCPUs (AMD EPYC).", "r²SCAN+rVV10 single point on a slab, with a search for lower electronic states, 2 runs (84 to 98 atoms): 92 to 120 s each on 16 vCPUs (AMD EPYC).", "optB88-vdW single point on a slab, with a search for lower electronic states, 2 runs (84 to 98 atoms): 29 to 41 s each on 16 vCPUs (AMD EPYC).", "RPBE single point on a slab, with a search for lower electronic states, 2 runs (84 to 98 atoms): 41 s each on 16 vCPUs (AMD EPYC).", "rev-vdW-DF2 force constants of an adsorbate by finite differences in the DFT code, 3 runs (98 atoms): 379 to 482 s each on 16 vCPUs (AMD EPYC)."]}